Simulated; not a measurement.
{"formula": "BaMgTe2O7", "space_group": "Ama2", "property": "Raman spectrum", "method": {"name": "harmonic modes at Γ, from force constants, Born charges and Raman tensors by perturbation theory in r²SCAN, with Placzek's formula for a powder's areas at 532 nm and 300 K, off resonance", "program": "The DFT code, with our own scripts for the modes, their symmetries and their areas", "known_error": "In our tests on 40 insulators, half of 110 measured Raman lines were met within 1.4%, and nine in ten within 7%; the line of largest area was the one that is measured strongest in 8 of 10 crystals (whose spectra we took from memory), and no efficiency was set against a measured one."}, "notes": ["Strongest means of largest area. Widths aren't calculated, and a narrow line may stand taller.", "Only a few kinds of bond are examined in naming a mode's motion, so it may also stretch others.", "Stability away from Γ wasn't calculated.", "The values leave out spin–orbit coupling.", "The remaining notes are on the crystal's structure and ground state.", "The gap in r²SCAN is typically 20 to 30% too narrow, by our tests."], "caution": "Some of these results are doubtful; see the notes after them.", "structure": {"cell": {"a": 5.579, "b": 15.279, "c": 7.324}, "sites": [["Ba", "4b", 0.25, 0.2088, 0], ["Mg", "4b", 0.25, 0.1175, 0.4856], ["Te", "4b", 0.25, 0.4221, 0.7383], ["Te", "4b", 0.25, 0.4263, 0.2553], ["O", "4a", 0, 0, 0.125], ["O", "4b", 0.25, 0.364, 0.4975], ["O", "4b", 0.25, 0.4857, 0.9641], ["O", "8c", 0.0057, 0.1439, 0.6879], ["O", "8c", 0.0061, 0.3444, 0.8089]], "relaxed_in": "r²SCAN", "starting_structure": "a measured one from the Crystallography Open Database"}, "values": {"lines_allowed_by_symmetry": 63, "strongest_line_cm-1": 803, "strongest_line_percent_of_area": 15, "strongest_line_efficiency_1e-9_per_cm_per_sr": 140, "total_efficiency_1e-9_per_cm_per_sr": 940, "lines": [{"frequency_cm-1": 60, "symmetry": "B2", "area_percent_of_strongest": "<1", "kinetic_energy_and_motion": "Te 71%"}, {"frequency_cm-1": 71, "symmetry": "B1", "area_percent_of_strongest": 8, "kinetic_energy_and_motion": "O 68%, Ba 25%"}, {"frequency_cm-1": 87, "symmetry": "A1", "area_percent_of_strongest": 10, "kinetic_energy_and_motion": "Ba 93%"}, {"frequency_cm-1": 87, "symmetry": "A2", "area_percent_of_strongest": 10, "kinetic_energy_and_motion": "Ba 74%, Te 19%"}, {"frequency_cm-1": 100, "symmetry": "B2", "area_percent_of_strongest": 1, "kinetic_energy_and_motion": "Ba 64%, Te 30%"}, {"frequency_cm-1": 100, "symmetry": "A1", "area_percent_of_strongest": 2, "kinetic_energy_and_motion": "Ba 70%, Te 26%"}, {"frequency_cm-1": 106, "symmetry": "A2", "area_percent_of_strongest": 3, "kinetic_energy_and_motion": "Te 59%, Ba 22%"}, {"frequency_cm-1": 110, "symmetry": "B1", "area_percent_of_strongest": 3, "kinetic_energy_and_motion": "Te 36%, Ba 35%, O 27%"}, {"frequency_cm-1": 116, "symmetry": "B2", "area_percent_of_strongest": 2, "kinetic_energy_and_motion": "Ba 73%"}, {"frequency_cm-1": 116, "symmetry": "B1", "area_percent_of_strongest": 11, "kinetic_energy_and_motion": "O 53%, Te 34%"}, {"frequency_cm-1": 119, "symmetry": "A1", "area_percent_of_strongest": 6, "kinetic_energy_and_motion": "Te 79%, O 18%"}, {"frequency_cm-1": 127, "symmetry": "A2", "area_percent_of_strongest": 2, "kinetic_energy_and_motion": "O 94%"}, {"frequency_cm-1": 131, "symmetry": "B2", "area_percent_of_strongest": 3, "kinetic_energy_and_motion": "Te 64%, Ba 20%"}, {"frequency_cm-1": 139, "symmetry": "B1", "area_percent_of_strongest": "<1", "kinetic_energy_and_motion": "O 73%, Te 22%"}, {"frequency_cm-1": 158, "symmetry": "A1", "area_percent_of_strongest": 4, "kinetic_energy_and_motion": "Te 60%, O 34%"}, {"frequency_cm-1": 165, "symmetry": "A2", "area_percent_of_strongest": 13, "kinetic_energy_and_motion": "Te 48%, O 45%"}, {"frequency_cm-1": 189, "symmetry": "A1", "area_percent_of_strongest": 16, "kinetic_energy_and_motion": "Te 65%, O 21%"}, {"frequency_cm-1": 206, "symmetry": "B1", "area_percent_of_strongest": "<1", "kinetic_energy_and_motion": "O 96%"}, {"frequency_cm-1": 220, "symmetry": "B2", "area_percent_of_strongest": 8, "kinetic_energy_and_motion": "Te 66%, O 22%"}, {"frequency_cm-1": 242, "symmetry": "A2", "area_percent_of_strongest": 2, "kinetic_energy_and_motion": "O 95%"}, {"frequency_cm-1": 250, "symmetry": "B2", "area_percent_of_strongest": 2, "kinetic_energy_and_motion": "O 54%, Mg 42%"}, {"frequency_cm-1": 251, "symmetry": "A1", "area_percent_of_strongest": 9, "kinetic_energy_and_motion": "O 48%, Mg 37%"}, {"frequency_cm-1": 262, "symmetry": "B1", "area_percent_of_strongest": 2, "kinetic_energy_and_motion": "O 90%"}, {"frequency_cm-1": 276, "symmetry": "B2", "area_percent_of_strongest": 2, "kinetic_energy_and_motion": "O 38%, Mg 33%, Te 28%"}, {"frequency_cm-1": 280, "symmetry": "A2", "area_percent_of_strongest": "<1", "kinetic_energy_and_motion": "O 63%, Mg 19%, Te 18%"}, {"frequency_cm-1": 285, "symmetry": "A1", "area_percent_of_strongest": 78, "kinetic_energy_and_motion": "Mg 49%, O 36%"}, {"frequency_cm-1": 293, "symmetry": "B1", "area_percent_of_strongest": 5, "kinetic_energy_and_motion": "O 82%, Te 16%"}, {"frequency_cm-1": 298, "symmetry": "B2", "area_percent_of_strongest": 7, "kinetic_energy_and_motion": "O 75%"}, {"frequency_cm-1": 322, "symmetry": "B2", "area_percent_of_strongest": 12, "kinetic_energy_and_motion": "O 86%"}, {"frequency_cm-1": 329, "symmetry": "A2", "area_percent_of_strongest": "<1", "kinetic_energy_and_motion": "O 80%"}, {"frequency_cm-1": 330, "symmetry": "A1", "area_percent_of_strongest": 11, "kinetic_energy_and_motion": "O 77%"}, {"frequency_cm-1": 343, "symmetry": "B1", "area_percent_of_strongest": 3, "kinetic_energy_and_motion": "O 49%, Mg 48%"}, {"frequency_cm-1": 356, "symmetry": "A2", "area_percent_of_strongest": 4, "kinetic_energy_and_motion": "O 84%"}, {"frequency_cm-1": 358, "symmetry": "B1", "area_percent_of_strongest": 4, "kinetic_energy_and_motion": "O 94%"}, {"frequency_cm-1": 363, "symmetry": "A1", "area_percent_of_strongest": 12, "kinetic_energy_and_motion": "O 81%"}, {"frequency_cm-1": 387, "symmetry": "B2", "area_percent_of_strongest": "<1", "kinetic_energy_and_motion": "O 79%, Mg 18%"}, {"frequency_cm-1": 389, "symmetry": "A1", "area_percent_of_strongest": 49, "kinetic_energy_and_motion": "O 79%"}, {"frequency_cm-1": 394, "symmetry": "A2", "area_percent_of_strongest": 4, "kinetic_energy_and_motion": "O 93%"}, {"frequency_cm-1": 402, "symmetry": "B2", "area_percent_of_strongest": 12, "kinetic_energy_and_motion": "O 67%, Mg 21%"}, {"frequency_cm-1": 418, "symmetry": "A1", "area_percent_of_strongest": 16, "kinetic_energy_and_motion": "O 60%, Mg 35%"}, {"frequency_cm-1": 430, "symmetry": "B2", "area_percent_of_strongest": 3, "kinetic_energy_and_motion": "O 85%"}, {"frequency_cm-1": 432, "symmetry": "A2", "area_percent_of_strongest": 2, "kinetic_energy_and_motion": "O 61%, Mg 29%"}, {"frequency_cm-1": 443, "symmetry": "B1", "area_percent_of_strongest": 2, "kinetic_energy_and_motion": "O 69%, Mg 28%"}, {"frequency_cm-1": 453, "symmetry": "A1", "area_percent_of_strongest": 11, "kinetic_energy_and_motion": "O 70%, Te 20%"}, {"frequency_cm-1": 456, "symmetry": "B2", "area_percent_of_strongest": 3, "kinetic_energy_and_motion": "O 68%, Mg 27%"}, {"frequency_cm-1": 467, "symmetry": "A2", "area_percent_of_strongest": 4, "kinetic_energy_and_motion": "O 88%"}, {"frequency_cm-1": 487, "symmetry": "A1", "area_percent_of_strongest": 29, "kinetic_energy_and_motion": "O 97%"}, {"frequency_cm-1": 505, "symmetry": "B2", "area_percent_of_strongest": 1, "kinetic_energy_and_motion": "O 85%"}, {"frequency_cm-1": 528, "symmetry": "B1", "area_percent_of_strongest": 1, "kinetic_energy_and_motion": "O 100%; stretches Te–O"}, {"frequency_cm-1": 547, "symmetry": "A1", "area_percent_of_strongest": 43, "kinetic_energy_and_motion": "O 78%"}, {"frequency_cm-1": 608, "symmetry": "B2", "area_percent_of_strongest": 8, "kinetic_energy_and_motion": "O 98%; stretches Te–O"}, {"frequency_cm-1": 613, "symmetry": "A1", "area_percent_of_strongest": 8, "kinetic_energy_and_motion": "O 94%; stretches Te–O"}, {"frequency_cm-1": 625, "symmetry": "B2", "area_percent_of_strongest": 1, "kinetic_energy_and_motion": "O 94%; stretches Te–O"}, {"frequency_cm-1": 654, "symmetry": "A1", "area_percent_of_strongest": 29, "kinetic_energy_and_motion": "O 94%; stretches Te–O"}, {"frequency_cm-1": 664, "symmetry": "A2", "area_percent_of_strongest": "<1", "kinetic_energy_and_motion": "O 90%; stretches Te–O"}, {"frequency_cm-1": 671, "symmetry": "B2", "area_percent_of_strongest": "<1", "kinetic_energy_and_motion": "O 92%; stretches Te–O"}, {"frequency_cm-1": 671, "symmetry": "B1", "area_percent_of_strongest": 1, "kinetic_energy_and_motion": "O 90%; stretches Te–O"}, {"frequency_cm-1": 721, "symmetry": "B1", "area_percent_of_strongest": "<1", "kinetic_energy_and_motion": "O 88%; stretches Te–O"}, {"frequency_cm-1": 727, "symmetry": "A2", "area_percent_of_strongest": 13, "kinetic_energy_and_motion": "O 88%; stretches Te–O"}, {"frequency_cm-1": 747, "symmetry": "B2", "area_percent_of_strongest": 1, "kinetic_energy_and_motion": "O 97%; stretches Te–O"}, {"frequency_cm-1": 758, "symmetry": "A1", "area_percent_of_strongest": 48, "kinetic_energy_and_motion": "O 94%; stretches Te–O"}, {"frequency_cm-1": 797, "symmetry": "B2", "area_percent_of_strongest": 19, "kinetic_energy_and_motion": "O 93%; stretches Te–O"}, {"frequency_cm-1": 803, "symmetry": "A1", "area_percent_of_strongest": 100, "kinetic_energy_and_motion": "O 92%; stretches Te–O"}], "optical_modes_by_where_symmetry_allows_them": {"Raman": "13A2", "Raman and infrared": "18A1 + 13B1 + 19B2"}, "mean_electronic_permittivity": 3.76}, "ground_state": {"method": "r²SCAN", "program": "dft", "energy_above_hull_meV_per_atom": 0, "magnetic_order": "none"}, "notes_on_the_results": {"notes": ["The line at 285 cm⁻¹ is 78% as strong as the strongest, so the calculation's error could make them change places.", "In the vibration at 803 cm⁻¹, with the largest move of an atom taken as 0.1 Å, the first-order changes of length include −0.02 to +0.11 Å for Te–O (1.85 to 2.01 Å long, and changing most at 1.85), −0.07 to 0.00 Å for Mg–O (2.01 to 2.05 Å long, and changing most at 2.05) and −0.03 to 0.00 Å for Ba–O (2.80 to 3.00 Å long, and changing most at 2.84).", "For the three strongest lines, the sites with at least 15% of the kinetic energy are: O4 (84%) in the A1 line at 803 cm⁻¹; Mg (49%) in the A1 line at 285 cm⁻¹; O4 (27%), O5 (24%) and O2 (20%) in the A1 line at 389 cm⁻¹. An element's sites are numbered in the structure's order.", "With a least direct gap of only 2.77 eV in r²SCAN, the Raman strengths are rough, and in our test a gap of 1.2 eV gave ZnO the wrong strongest line. They grow fast as a gap narrows, so any error in the gap shows in them, and a laser of 2.33 eV that is near the real gap, or above it, gives other strengths, by resonance.", "Polar modes are given at their transverse frequencies, with only the Raman area that is scattered within about 15 cm⁻¹ of those. Their longitudinal and oblique waves scatter at other frequencies, up to 813 cm⁻¹, and are left out of the lines, the total and the shares."]}, "run_times": {"this_property": ["r²SCAN DFPT Γ-point phonons, permittivity and Born charges with their ground state (22 atoms, 48 k-points, further k-points of its own for the field's response): 2.4 min on 16 vCPUs (AMD EPYC).", "r²SCAN DFPT Raman tensors and χ⁽²⁾ with their ground state (22 atoms, 4×4×4 k-mesh, further k-points of its own for the field's response): 2.6 min on 16 vCPUs (AMD EPYC).", "Together these used 79 vCPU-minutes."]}}